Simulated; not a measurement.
{"formula": "Na2Sm2PaS6", "space_group": "C2/m", "property": "band gap", "method": {"name": "HSE06, without phonons or spin–orbit coupling", "program": "our DFT code", "known_error": "We have no test on such magnets, and in our tests on four magnetic dioxides of actinides HSE06 missed the measured gap by 0.3 eV on average."}, "notes": ["Real 4f levels can lie within the gap, and absorb light below it.", "Spin–orbit coupling, which is left out, splits a partly filled f shell, and may change this gap markedly.", "Coordinates of k are in the reciprocal axes of the conventional cell.", "The remaining notes are on the crystal's structure and ground state.", "Few compounds of Pa have been made, so a missing competing phase is likelier than usual.", "Sm is calculated as trivalent, with its 4f electrons held in the core, so their moment and levels are left out. Its PAW file is pslibrary's, regenerated with an added f projector that was set by agreement with VASP.", "Sm's empty 4f level may really lie below the conduction band, and narrow the gap.", "A partly filled 5f shell has several states in r²SCAN, and a calculation can end in one that is up to 0.1 eV per atom above the lowest, with another gap and another ranking of the magnetic orders.", "r²SCAN puts the filled 5f levels of protactinium too high and the empty ones too low, so the real gap may be much wider than r²SCAN's.", "The ground state's values with spin–orbit coupling are our DFT code's without it, plus the changes that VASP finds in r²SCAN, since our DFT code can't add it with our PAW files that hold 4f electrons in the core.", "r²SCAN+rVV10 can choose the wrong magnetic order, or give one to a crystal that really has none."], "caution": "The crystal's structure or ground state is in some doubt; see the notes after the results.", "structure": {"cell": {"a": 7.044, "b": 12.135, "c": 6.942, "beta": 109.72}, "sites": [["Na", "4g", 0, 0.1693, 0], ["Sm", "4h", 0, 0.335, 0.5], ["Pa", "2c", 0, 0, 0.5], ["S", "4i", 0.2452, 0, 0.2702], ["S", "8j", 0.2373, 0.1653, 0.7291]], "relaxed_in": "r²SCAN+rVV10", "starting_structure": "a calculated one from the Alexandria database"}, "values": {"band_gap_eV": 1.77, "gap_type": "direct", "valence_top_at": "zone-boundary point k = (0, 1, 0)", "conduction_bottom_at": "zone-boundary point k = (0, 1, 0)", "least_direct_gap_eV": 1.77, "band_gap_with_spin_orbit_eV": null}, "ground_state": {"method": "r²SCAN+rVV10", "program": "our DFT code", "energy_above_hull_meV_per_atom": 43, "band_gap_eV": 0.49, "band_gap_with_spin_orbit_eV": 0.42, "magnetic_order_without_4f_moments": "ferromagnetic", "kind_of_order_is_decided_in_this_method": false}, "notes_on_the_results": {"notes": ["Both edges belong to the majority spin.", "The valence bands are as high at Γ, to within 0.01 eV.", "HSE06 with spin–orbit coupling isn't set up here for magnets. The change that the coupling makes in VASP's r²SCAN would leave a gap of 1.70 eV, but what it does to this partly filled shell there needn't hold in HSE06.", "The remaining notes are on the crystal's structure and ground state.", "The ground state's moments on protactinium are the spins alone, without the orbital moments that spin–orbit coupling brings. The real moments on protactinium, and their order, may be quite different, or they may vanish.", "The magnetic order is undecided, since the lowest states are too close to rank with confidence.", "The ground state's band edges weren't searched for again with spin–orbit coupling, so its gap with that may be too wide."]}, "run_times": {"this_property": ["Our DFT code, HSE06 single point with band energies, 2 runs (11 atoms, 3×3×3 k-mesh, bands at 5 k-points, spin-polarised): 94 s to 1.8 min each on 16 vCPUs (AMD EPYC).", "Our DFT code, PBEsol+U single point, 2 runs (11 atoms, 12 k-points, spin-polarised): 5 to 6 s each on 4 vCPUs (AMD EPYC).", "Our DFT code, PBEsol+U search for the lowest filling of the orbitals (11 atoms, 12 k-points, spin-polarised, light settings): 10 s on 4 vCPUs (AMD EPYC).", "Together these used 55 vCPU-minutes."]}}